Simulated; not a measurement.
{"material": "amorphous Sc₀.₉Ca₀.₁O₁.₄₅ on 4H-SiC", "family": "amorphous insulators on GaN and silicon carbide", "design": {"channel": "4H-SiC", "host": "Sc", "guest": "Ca", "share": 0.1, "nitrogen": 0}, "what": "one periodic stack of amorphous Sc₀.₉Ca₀.₁O₁.₄₅ and 4H-SiC(0001), with two interfaces", "formula": "Ca4Sc36C120H24O70Si120", "method": "Quenched from the melt with the learned potential PET-MAD, and partly relaxed in r²SCAN with the channel's inner planes held. The barriers use this stack's line-up, HSE06 edges for the channel, and dielectric-dependent PBE0 edges for the vibrating glass. The channel is two mirrored halves, whose backs are capped with hydrogen and face each other across a gap.", "check_against_measurements": {"summary": "Barriers for holes were compared with 18 photoemission values from three groups, mostly of simple oxides on GaN. A change of insulator within one group's values was 0.63 eV off, against 1.03 eV for predicting no change, but among the metal oxides alone it was hardly better than predicting no change. Barriers for electrons failed the same check (1.6 eV off, no better than no change), and oxynitrides, the interface's own dipole and the other properties are unchecked.", "properties": {"barrier for holes": {"bar": "missed, with an error in a change of 0.63 eV, where 0.5 was allowed and predicting no change gives 1.03", "least_change_taken_as_resolved": "0.65 eV"}}, "failed": {"barrier for electrons": "an error in a change of 1.63 eV, against a bar of 0.50 and 1.60 for predicting no change"}}, "known_limit": "Against 12 measured cases on GaN and SiC, ten of this method's conduction edges were within about 0.8 eV, as often high as low. MgO's was about 3 eV too low, and that of an oxide of Al and Ti 1.5 eV too high. So a change in the barrier for electrons between insulators was no better than predicting none.", "caveats": ["By our own rule, a cell is partly crystallised if its cations' strongest Bragg peak is over half a perfect crystal's. Glassy ones have 0.15 to 0.4 of it, and some lie between.", "The hybrid's gaps of these glasses can miss those of real films by about 2 eV either way. Silica's is 9.9 eV against a measured 8.9 (Afanas'ev and Stesmans, 2000), and MgO's barriers on GaN are 2.3 eV for holes and 0.1 for electrons, against a measured 1.2 and 2.8 (Supardan and colleagues, 2019)."], "quench_ps": 13.8, "partly_crystallised": false, "strongest_bragg_peak_of_the_cations": 0.426, "barriers_ev": {"electrons": 0.735, "holes": 2.199}, "r2scan_gap_at_one_k_point_ev": 2.462, "largest_force_left_ev_angstrom": 0.057, "structure_from_learned_potential": {"lattice_angstrom": [[9.228, 5.328, 0.0], [-9.228, 5.328, 0.0], [0.0, 0.0, 46.576]], "sites_fractional": [["Si", 0.9998, 0.5046, 0.5886], ["Si", 0.1664, 0.8389, 0.5879], ["Si", 0.0003, 0.0053, 0.5881], ["Si", 0.1657, 0.338, 0.5892], ["Si", 0.3303, 0.6691, 0.5878], ["Si", 0.3339, 0.1735, 0.588], ["Si", 0.5005, 0.5059, 0.5885], ["Si", 0.6679, 0.8383, 0.5877], ["Si", 0.5005, 0.0055, 0.5886], ["Si", 0.6661, 0.3375, 0.5887], ["Si", 0.8357, 0.6737, 0.5883], ["Si", 0.8339, 0.1737, 0.589], ["C", 0.1649, 0.6709, 0.5748], ["C", 0.3337, 0.0046, 0.5751], ["C", 0.1667, 0.1715, 0.5751], ["C", 0.3326, 0.5037, 0.575], ["C", 0.4991, 0.837, 0.5751], ["C", 0.5011, 0.3383, 0.5748], ["C", 0.6684, 0.6717, 0.5749], ["C", 0.834, 0.0065, 0.575], ["C", 0.6667, 0.1708, 0.5753], ["C", 0.8331, 0.5042, 0.5753], ["C", 0.0011, 0.8388, 0.5745], ["C", 0.9992, 0.3381, 0.575], ["Si", 0.1661, 0.6671, 0.5343], ["Si", 0.3334, 0.0007, 0.5344], ["Si", 0.1666, 0.1676, 0.5345], ["Si", 0.333, 0.5004, 0.5345], ["Si", 0.4998, 0.8339, 0.5344], ["Si", 0.5003, 0.3342, 0.5344], ["Si", 0.6669, 0.6673, 0.5344], ["Si", 0.8336, 0.0014, 0.5344], ["Si", 0.6667, 0.1673, 0.5345], ["Si", 0.8331, 0.5005, 0.5346], ["Si", 0.0002, 0.8342, 0.5342], ["Si", 0.9997, 0.334, 0.5345], ["C", 0.1667, 0.5, 0.5209], ["C", 0.3333, 0.8333, 0.5209], ["C", 0.1667, 1.0, 0.5209], ["C", 0.3333, 0.3333, 0.5209], ["C", 0.5, 0.6667, 0.5209], ["C", 0.5, 0.1667, 0.5209], ["C", 0.6667, 0.5, 0.5209], ["C", 0.8333, 0.8333, 0.5209], ["C", 0.6667, 1.0, 0.5209], ["C", 0.8333, 0.3333, 0.5209], ["C", 0.0, 0.6667, 0.5209], ["C", 0.0, 0.1667, 0.5209], ["Si", 0.1667, 0.5, 0.4803], ["Si", 0.3333, 0.8333, 0.4803], ["Si", 0.1667, 1.0, 0.4803], ["Si", 0.3333, 0.3333, 0.4803], ["Si", 0.5, 0.6667, 0.4803], ["Si", 0.5, 0.1667, 0.4803], ["Si", 0.6667, 0.5, 0.4803], ["Si", 0.8333, 0.8333, 0.4803], ["Si", 0.6667, 1.0, 0.4803], ["Si", 0.8333, 0.3333, 0.4803], ["Si", 0.0, 0.6667, 0.4803], ["Si", 0.0, 0.1667, 0.4803], ["C", 0.1667, 0.6667, 0.4667], ["C", 0.3333, 0.0, 0.4667], ["C", 0.1667, 0.1667, 0.4667], ["C", 0.3333, 0.5, 0.4667], ["C", 0.5, 0.8333, 0.4667], ["C", 0.5, 0.3333, 0.4667], ["C", 0.6667, 0.6667, 0.4667], ["C", 0.8333, 0.0, 0.4667], ["C", 0.6667, 0.1667, 0.4667], ["C", 0.8333, 0.5, 0.4667], ["C", 0.0, 0.8333, 0.4667], ["C", 0.0, 0.3333, 0.4667], ["Si", 0.1667, 0.6667, 0.4262], ["Si", 0.3333, 0.0, 0.4262], ["Si", 0.1667, 0.1667, 0.4262], ["Si", 0.3333, 0.5, 0.4262], ["Si", 0.5, 0.8333, 0.4262], ["Si", 0.5, 0.3333, 0.4262], ["Si", 0.6667, 0.6667, 0.4262], ["Si", 0.8333, 0.0, 0.4262], ["Si", 0.6667, 0.1667, 0.4262], ["Si", 0.8333, 0.5, 0.4262], ["Si", 0.0, 0.8333, 0.4262], ["Si", 0.0, 0.3333, 0.4262], ["C", 1.0, 0.5, 0.4128], ["C", 0.1667, 0.8333, 0.4128], ["C", 0.0, 0.0, 0.4128], ["C", 0.1667, 0.3333, 0.4128], ["C", 0.3333, 0.6667, 0.4128], ["C", 0.3333, 0.1667, 0.4128], ["C", 0.5, 0.5, 0.4128], ["C", 0.6667, 0.8333, 0.4128], ["C", 0.5, 1.0, 0.4128], ["C", 0.6667, 0.3333, 0.4128], ["C", 0.8333, 0.6667, 0.4128], ["C", 0.8333, 0.1667, 0.4128], ["Si", 1.0, 0.5, 0.3721], ["Si", 0.1667, 0.8333, 0.3721], ["Si", 0.0, 0.0, 0.3721], ["Si", 0.1667, 0.3333, 0.3721], ["Si", 0.3333, 0.6667, 0.3721], ["Si", 0.3333, 0.1667, 0.3721], ["Si", 0.5, 0.5, 0.3721], ["Si", 0.6667, 0.8333, 0.3721], ["Si", 0.5, 1.0, 0.3721], ["Si", 0.6667, 0.3333, 0.3721], ["Si", 0.8333, 0.6667, 0.3721], ["Si", 0.8333, 0.1667, 0.3721], ["C", 0.1667, 0.6667, 0.3586], ["C", 0.3333, 0.0, 0.3586], ["C", 0.1667, 0.1667, 0.3586], ["C", 0.3333, 0.5, 0.3586], ["C", 0.5, 0.8333, 0.3586], ["C", 0.5, 0.3333, 0.3586], ["C", 0.6667, 0.6667, 0.3586], ["C", 0.8333, 0.0, 0.3586], ["C", 0.6667, 0.1667, 0.3586], ["C", 0.8333, 0.5, 0.3586], ["C", 0.0, 0.8333, 0.3586], ["C", 0.0, 0.3333, 0.3586], ["H", 0.1667, 0.6667, 0.3356], ["H", 0.3333, 0.0, 0.3356], ["H", 0.1667, 0.1667, 0.3356], ["H", 0.3333, 0.5, 0.3356], ["H", 0.5, 0.8333, 0.3356], ["H", 0.5, 0.3333, 0.3356], ["H", 0.6667, 0.6667, 0.3356], ["H", 0.8333, 0.0, 0.3356], ["H", 0.6667, 0.1667, 0.3356], ["H", 0.8333, 0.5, 0.3356], ["H", 0.0, 0.8333, 0.3356], ["H", 0.0, 0.3333, 0.3356], ["Si", 0.001, 0.4988, 0.9988], ["Si", 0.1682, 0.8367, 0.0006], ["Si", 0.0031, 0.0019, 0.0004], ["Si", 0.1707, 0.3329, 0.002], ["Si", 0.3334, 0.6646, 0.0001], ["Si", 0.3334, 0.1652, 1.0], ["Si", 0.5023, 0.4986, 0.9999], ["Si", 0.6663, 0.8319, 0.9987], ["Si", 0.5024, 0.9974, 0.9976], ["Si", 0.6689, 0.3331, 0.9991], ["Si", 0.8378, 0.6699, 0.9983], ["Si", 0.8389, 0.168, 0.9995], ["C", 0.168, 0.6667, 0.013], ["C", 0.3381, 0.0008, 0.0129], ["C", 0.1685, 0.1659, 0.0144], ["C", 0.3371, 0.5015, 0.0137], ["C", 0.5004, 0.8316, 0.0125], ["C", 0.5021, 0.3328, 0.0133], ["C", 0.6684, 0.6668, 0.0124], ["C", 0.8329, 0.9986, 0.0129], ["C", 0.6689, 0.1655, 0.012], ["C", 0.8349, 0.5007, 0.0122], ["C", 0.0015, 0.8349, 0.0137], ["C", 0.0027, 0.3341, 0.0136], ["Si", 0.1668, 0.6665, 0.0538], ["Si", 0.3347, 0.0003, 0.0537], ["Si", 0.1669, 0.1661, 0.0545], ["Si", 0.3343, 0.5007, 0.0543], ["Si", 0.5, 0.8332, 0.0536], ["Si", 0.5006, 0.3334, 0.0539], ["Si", 0.6672, 0.6669, 0.0535], ["Si", 0.8329, 0.9994, 0.0538], ["Si", 0.6667, 0.1663, 0.0533], ["Si", 0.8336, 0.5003, 0.0534], ["Si", 1.0, 0.8335, 0.054], ["Si", 1.0, 0.3335, 0.0541], ["C", 0.1667, 0.5, 0.0675], ["C", 0.3333, 0.8333, 0.0675], ["C", 0.1667, 1.0, 0.0675], ["C", 0.3333, 0.3333, 0.0675], ["C", 0.5, 0.6667, 0.0675], ["C", 0.5, 0.1667, 0.0675], ["C", 0.6667, 0.5, 0.0675], ["C", 0.8333, 0.8333, 0.0675], ["C", 0.6667, 1.0, 0.0675], ["C", 0.8333, 0.3333, 0.0675], ["C", 0.0, 0.6667, 0.0675], ["C", 0.0, 0.1667, 0.0675], ["Si", 0.1667, 0.5, 0.1081], ["Si", 0.3333, 0.8333, 0.1081], ["Si", 0.1667, 1.0, 0.1081], ["Si", 0.3333, 0.3333, 0.1081], ["Si", 0.5, 0.6667, 0.1081], ["Si", 0.5, 0.1667, 0.1081], ["Si", 0.6667, 0.5, 0.1081], ["Si", 0.8333, 0.8333, 0.1081], ["Si", 0.6667, 1.0, 0.1081], ["Si", 0.8333, 0.3333, 0.1081], ["Si", 0.0, 0.6667, 0.1081], ["Si", 0.0, 0.1667, 0.1081], ["C", 0.1667, 0.6667, 0.1217], ["C", 0.3333, 0.0, 0.1217], ["C", 0.1667, 0.1667, 0.1217], ["C", 0.3333, 0.5, 0.1217], ["C", 0.5, 0.8333, 0.1217], ["C", 0.5, 0.3333, 0.1217], ["C", 0.6667, 0.6667, 0.1217], ["C", 0.8333, 0.0, 0.1217], ["C", 0.6667, 0.1667, 0.1217], ["C", 0.8333, 0.5, 0.1217], ["C", 0.0, 0.8333, 0.1217], ["C", 0.0, 0.3333, 0.1217], ["Si", 0.1667, 0.6667, 0.1622], ["Si", 0.3333, 0.0, 0.1622], ["Si", 0.1667, 0.1667, 0.1622], ["Si", 0.3333, 0.5, 0.1622], ["Si", 0.5, 0.8333, 0.1622], ["Si", 0.5, 0.3333, 0.1622], ["Si", 0.6667, 0.6667, 0.1622], ["Si", 0.8333, 0.0, 0.1622], ["Si", 0.6667, 0.1667, 0.1622], ["Si", 0.8333, 0.5, 0.1622], ["Si", 0.0, 0.8333, 0.1622], ["Si", 0.0, 0.3333, 0.1622], ["C", 1.0, 0.5, 0.1756], ["C", 0.1667, 0.8333, 0.1756], ["C", 0.0, 0.0, 0.1756], ["C", 0.1667, 0.3333, 0.1756], ["C", 0.3333, 0.6667, 0.1756], ["C", 0.3333, 0.1667, 0.1756], ["C", 0.5, 0.5, 0.1756], ["C", 0.6667, 0.8333, 0.1756], ["C", 0.5, 1.0, 0.1756], ["C", 0.6667, 0.3333, 0.1756], ["C", 0.8333, 0.6667, 0.1756], ["C", 0.8333, 0.1667, 0.1756], ["Si", 1.0, 0.5, 0.2162], ["Si", 0.1667, 0.8333, 0.2162], ["Si", 0.0, 0.0, 0.2162], ["Si", 0.1667, 0.3333, 0.2162], ["Si", 0.3333, 0.6667, 0.2162], ["Si", 0.3333, 0.1667, 0.2162], ["Si", 0.5, 0.5, 0.2162], ["Si", 0.6667, 0.8333, 0.2162], ["Si", 0.5, 1.0, 0.2162], ["Si", 0.6667, 0.3333, 0.2162], ["Si", 0.8333, 0.6667, 0.2162], ["Si", 0.8333, 0.1667, 0.2162], ["C", 0.1667, 0.6667, 0.2298], ["C", 0.3333, 0.0, 0.2298], ["C", 0.1667, 0.1667, 0.2298], ["C", 0.3333, 0.5, 0.2298], ["C", 0.5, 0.8333, 0.2298], ["C", 0.5, 0.3333, 0.2298], ["C", 0.6667, 0.6667, 0.2298], ["C", 0.8333, 0.0, 0.2298], ["C", 0.6667, 0.1667, 0.2298], ["C", 0.8333, 0.5, 0.2298], ["C", 0.0, 0.8333, 0.2298], ["C", 0.0, 0.3333, 0.2298], ["H", 0.1667, 0.6667, 0.2527], ["H", 0.3333, 0.0, 0.2527], ["H", 0.1667, 0.1667, 0.2527], ["H", 0.3333, 0.5, 0.2527], ["H", 0.5, 0.8333, 0.2527], ["H", 0.5, 0.3333, 0.2527], ["H", 0.6667, 0.6667, 0.2527], ["H", 0.8333, 0.0, 0.2527], ["H", 0.6667, 0.1667, 0.2527], ["H", 0.8333, 0.5, 0.2527], ["H", 0.0, 0.8333, 0.2527], ["H", 0.0, 0.3333, 0.2527], ["O", 0.9508, 0.174, 0.678], ["O", 0.906, 0.0304, 0.913], ["O", 0.0474, 0.1597, 0.7348], ["Sc", 0.6715, 0.1837, 0.6581], ["O", 0.4247, 0.3886, 0.9085], ["O", 0.5001, 0.5072, 0.623], ["O", 0.8652, 0.8202, 0.7632], ["O", 0.1664, 0.8383, 0.9658], ["O", 0.6535, 0.9921, 0.6685], ["O", 0.4902, 0.1931, 0.6714], ["Sc", 0.5805, 0.5879, 0.8856], ["Sc", 0.1805, 0.8584, 0.7116], ["O", 0.1464, 0.5205, 0.6806], ["O", 0.3328, 0.8497, 0.6702], ["Sc", 0.4173, 0.9816, 0.8932], ["O", 0.4196, 0.6238, 0.9043], ["Ca", 0.2619, 0.7256, 0.7636], ["Sc", 0.3367, 0.0225, 0.65], ["O", 0.501, 0.0105, 0.6242], ["Sc", 0.5395, 0.9331, 0.7082], ["O", 0.1549, 0.3391, 0.6237], ["O", 0.0519, 0.6801, 0.7373], ["Sc", 0.4269, 0.2624, 0.8745], ["O", 0.5937, 0.9659, 0.9019], ["Sc", 0.0035, 0.8555, 0.6524], ["Sc", 0.216, 0.1733, 0.7106], ["O", 0.0614, 0.7724, 0.847], ["O", 0.5, 0.1815, 0.9092], ["O", 0.1815, 0.0488, 0.8018], ["Sc", 0.4913, 0.816, 0.9338], ["O", 0.0091, 0.5039, 0.9639], ["O", 0.5923, 0.4334, 0.8571], ["Sc", 0.44, 0.4563, 0.7592], ["O", 0.1381, 0.3711, 0.9145], ["O", 0.3307, 0.167, 0.9651], ["Sc", 0.8354, 0.0063, 0.6501], ["O", 0.4626, 0.7152, 0.7825], ["O", 0.6364, 0.5684, 0.7829], ["O", 0.7673, 0.4888, 0.7289], ["Sc", 0.8372, 0.8435, 0.9409], ["O", 0.7007, 0.9431, 0.7324], ["Ca", 0.6883, 0.1665, 0.9352], ["O", 0.6455, 0.7044, 0.8481], ["Sc", 0.3277, 0.4765, 0.9393], ["O", 0.6426, 0.4763, 0.6752], ["Sc", 0.6946, 0.5761, 0.8245], ["Sc", 0.3263, 0.5287, 0.7], ["Sc", 0.8588, 0.1487, 0.7171], ["O", 0.167, 0.8449, 0.6238], ["O", 0.3217, 0.676, 0.6229], ["Sc", 0.5951, 0.3155, 0.7104], ["O", 0.6603, 0.8287, 0.9625], ["O", 0.8557, 0.1765, 0.9642], ["Ca", 0.6865, 0.6865, 0.6956], ["O", 0.8354, 0.1813, 0.6248], ["O", 0.3289, 0.6566, 0.9629], ["Sc", 0.2434, 0.4479, 0.8792], ["O", 0.5475, 0.6242, 0.7329], ["O", 0.8724, 0.5775, 0.8054], ["O", 0.0204, 0.1726, 0.7917], ["O", 0.8443, 0.6887, 0.9637], ["O", 0.3721, 0.0607, 0.8582], ["Sc", 0.4882, 0.3058, 0.9426], ["Sc", 0.043, 0.0169, 0.7665], ["Sc", 0.154, 0.6832, 0.9446], ["O", 0.003, 0.5104, 0.6244], ["Sc", 0.9523, 0.5048, 0.7111], ["O", 0.3393, 0.1786, 0.6231], ["O", 0.3168, 0.405, 0.7966], ["O", 0.9431, 0.3455, 0.7351], ["O", 0.8462, 0.3714, 0.6727], ["O", 0.991, 0.9977, 0.6232], ["Sc", 0.6471, 0.7767, 0.7619], ["O", 0.6686, 0.8466, 0.6227], ["Ca", 0.7591, 0.9178, 0.8776], ["O", 0.4216, 0.2958, 0.7317], ["Sc", 0.8461, 0.6214, 0.7645], ["O", 0.5114, 0.9844, 0.9622], ["O", 0.8601, 0.8705, 0.6742], ["Sc", 0.4964, 0.8167, 0.6473], ["O", 0.3037, 0.8025, 0.9151], ["Sc", 0.8124, 0.5137, 0.6498], ["O", 0.1262, 0.5136, 0.7904], ["O", 0.6613, 0.3256, 0.9636], ["Sc", 0.0236, 0.3454, 0.6529], ["Sc", 0.226, 0.9282, 0.8289], ["O", 0.491, 0.4859, 0.9642], ["O", 0.6711, 0.3396, 0.6242], ["Sc", 0.3163, 0.5887, 0.8112], ["Sc", 0.0605, 0.6135, 0.8265], ["O", 0.1804, 0.3325, 0.9671], ["O", 0.26, 0.2897, 0.8581], ["O", 0.6571, 0.1592, 0.7081], ["O", 0.359, 0.8771, 0.7279], ["Sc", 0.187, 0.2247, 0.8173], ["O", 0.851, 0.6824, 0.6235], ["O", 0.179, 0.0014, 0.6782], ["O", 0.4876, 0.7134, 0.6832], ["O", 0.2632, 0.4642, 0.7399], ["Sc", 0.0181, 0.1844, 0.9402], ["Sc", 0.1678, 0.675, 0.6516], ["O", 0.7384, 0.7377, 0.9056], ["O", 0.312, 0.3534, 0.6816], ["O", 0.0018, 0.0118, 0.9652], ["O", 0.2537, 0.7758, 0.8105], ["Sc", 0.4519, 0.3573, 0.6521], ["Sc", 0.0849, 0.3459, 0.764], ["O", 0.1894, 0.5357, 0.8483], ["O", 0.0004, 0.6803, 0.6746], ["O", 0.171, 0.0017, 0.7362]]}, "structure_after_r2scan": {"lattice_angstrom": [[9.228, 5.328, 0.0], [-9.228, 5.328, 0.0], [0.0, 0.0, 46.576]], "sites_fractional": [["Si", 0.9987, 0.5008, 0.5891], ["Si", 0.1651, 0.8349, 0.5883], ["Si", 0.9993, 0.0014, 0.5884], ["Si", 0.1649, 0.3348, 0.5896], ["Si", 0.3296, 0.6658, 0.588], ["Si", 0.3328, 0.1698, 0.5883], ["Si", 0.499, 0.5023, 0.5888], ["Si", 0.6667, 0.8349, 0.5879], ["Si", 0.4992, 0.0017, 0.5883], ["Si", 0.6653, 0.3351, 0.5881], ["Si", 0.8342, 0.6695, 0.5886], ["Si", 0.8335, 0.1698, 0.5886], ["C", 0.164, 0.6676, 0.5752], ["C", 0.3324, 0.0013, 0.5753], ["C", 0.1657, 0.1684, 0.5755], ["C", 0.3317, 0.5008, 0.5752], ["C", 0.4983, 0.8339, 0.5752], ["C", 0.4996, 0.3352, 0.5749], ["C", 0.6673, 0.6685, 0.5753], ["C", 0.8333, 0.0029, 0.5751], ["C", 0.6661, 0.168, 0.5753], ["C", 0.833, 0.5015, 0.5754], ["C", 0.0001, 0.8354, 0.5749], ["C", 0.9989, 0.3354, 0.5753], ["Si", 0.1658, 0.6665, 0.5345], ["Si", 0.333, 0.0, 0.5345], ["Si", 0.1664, 0.1671, 0.5347], ["Si", 0.3328, 0.4998, 0.5347], ["Si", 0.4996, 0.8332, 0.5344], ["Si", 0.4999, 0.3336, 0.5344], ["Si", 0.6668, 0.6668, 0.5346], ["Si", 0.8335, 0.0007, 0.5344], ["Si", 0.6666, 0.1668, 0.5344], ["Si", 0.8333, 0.5002, 0.5346], ["Si", 0.0, 0.8337, 0.5344], ["Si", 0.9998, 0.3337, 0.5346], ["C", 0.1667, 0.5, 0.5209], ["C", 0.3333, 0.8333, 0.5209], ["C", 0.1667, 1.0, 0.5209], ["C", 0.3333, 0.3333, 0.5209], ["C", 0.5, 0.6667, 0.5209], ["C", 0.5, 0.1667, 0.5209], ["C", 0.6667, 0.5, 0.5209], ["C", 0.8333, 0.8333, 0.5209], ["C", 0.6667, 1.0, 0.5209], ["C", 0.8333, 0.3333, 0.5209], ["C", 0.0, 0.6667, 0.5209], ["C", 0.0, 0.1667, 0.5209], ["Si", 0.1667, 0.5, 0.4803], ["Si", 0.3333, 0.8333, 0.4803], ["Si", 0.1667, 1.0, 0.4803], ["Si", 0.3333, 0.3333, 0.4803], ["Si", 0.5, 0.6667, 0.4803], ["Si", 0.5, 0.1667, 0.4803], ["Si", 0.6667, 0.5, 0.4803], ["Si", 0.8333, 0.8333, 0.4803], ["Si", 0.6667, 1.0, 0.4803], ["Si", 0.8333, 0.3333, 0.4803], ["Si", 0.0, 0.6667, 0.4803], ["Si", 0.0, 0.1667, 0.4803], ["C", 0.1667, 0.6667, 0.4667], ["C", 0.3333, 0.0, 0.4667], ["C", 0.1667, 0.1667, 0.4667], ["C", 0.3333, 0.5, 0.4667], ["C", 0.5, 0.8333, 0.4667], ["C", 0.5, 0.3333, 0.4667], ["C", 0.6667, 0.6667, 0.4667], ["C", 0.8333, 0.0, 0.4667], ["C", 0.6667, 0.1667, 0.4667], ["C", 0.8333, 0.5, 0.4667], ["C", 0.0, 0.8333, 0.4667], ["C", 0.0, 0.3333, 0.4667], ["Si", 0.1667, 0.6667, 0.4262], ["Si", 0.3333, 0.0, 0.4262], ["Si", 0.1667, 0.1667, 0.4262], ["Si", 0.3333, 0.5, 0.4262], ["Si", 0.5, 0.8333, 0.4262], ["Si", 0.5, 0.3333, 0.4262], ["Si", 0.6667, 0.6667, 0.4262], ["Si", 0.8333, 0.0, 0.4262], ["Si", 0.6667, 0.1667, 0.4262], ["Si", 0.8333, 0.5, 0.4262], ["Si", 0.0, 0.8333, 0.4262], ["Si", 0.0, 0.3333, 0.4262], ["C", 1.0, 0.5, 0.4128], ["C", 0.1667, 0.8333, 0.4128], ["C", 0.0, 0.0, 0.4128], ["C", 0.1667, 0.3333, 0.4128], ["C", 0.3333, 0.6667, 0.4128], ["C", 0.3333, 0.1667, 0.4128], ["C", 0.5, 0.5, 0.4128], ["C", 0.6667, 0.8333, 0.4128], ["C", 0.5, 1.0, 0.4128], ["C", 0.6667, 0.3333, 0.4128], ["C", 0.8333, 0.6667, 0.4128], ["C", 0.8333, 0.1667, 0.4128], ["Si", 1.0, 0.5, 0.3721], ["Si", 0.1667, 0.8333, 0.3721], ["Si", 0.0, 0.0, 0.3721], ["Si", 0.1667, 0.3333, 0.3721], ["Si", 0.3333, 0.6667, 0.3721], ["Si", 0.3333, 0.1667, 0.3721], ["Si", 0.5, 0.5, 0.3721], ["Si", 0.6667, 0.8333, 0.3721], ["Si", 0.5, 1.0, 0.3721], ["Si", 0.6667, 0.3333, 0.3721], ["Si", 0.8333, 0.6667, 0.3721], ["Si", 0.8333, 0.1667, 0.3721], ["C", 0.1667, 0.6667, 0.3586], ["C", 0.3333, 0.0, 0.3586], ["C", 0.1667, 0.1667, 0.3586], ["C", 0.3333, 0.5, 0.3586], ["C", 0.5, 0.8333, 0.3586], ["C", 0.5, 0.3333, 0.3586], ["C", 0.6667, 0.6667, 0.3586], ["C", 0.8333, 0.0, 0.3586], ["C", 0.6667, 0.1667, 0.3586], ["C", 0.8333, 0.5, 0.3586], ["C", 0.0, 0.8333, 0.3586], ["C", 0.0, 0.3333, 0.3586], ["H", 0.1667, 0.6667, 0.3356], ["H", 0.3333, 0.0, 0.3356], ["H", 0.1667, 0.1667, 0.3356], ["H", 0.3333, 0.5, 0.3356], ["H", 0.5, 0.8333, 0.3356], ["H", 0.5, 0.3333, 0.3356], ["H", 0.6667, 0.6667, 0.3356], ["H", 0.8333, 0.0, 0.3356], ["H", 0.6667, 0.1667, 0.3356], ["H", 0.8333, 0.5, 0.3356], ["H", 0.0, 0.8333, 0.3356], ["H", 0.0, 0.3333, 0.3356], ["Si", 0.0004, 0.4975, 0.9987], ["Si", 0.1667, 0.8343, 0.0005], ["Si", 0.9994, 0.997, 0.0011], ["Si", 0.1677, 0.3294, 0.0014], ["Si", 0.3334, 0.6623, 0.9999], ["Si", 0.3312, 0.1622, 0.0001], ["Si", 0.4981, 0.4966, 0.9994], ["Si", 0.6668, 0.832, 0.0007], ["Si", 0.502, 0.9959, 0.998], ["Si", 0.6672, 0.3321, 0.9995], ["Si", 0.8346, 0.6658, 0.9986], ["Si", 0.8373, 0.1654, 0.9997], ["C", 0.1679, 0.6652, 0.0128], ["C", 0.3366, 0.9986, 0.0129], ["C", 0.1662, 0.1631, 0.0142], ["C", 0.3337, 0.4982, 0.0135], ["C", 0.4988, 0.8298, 0.0129], ["C", 0.4999, 0.3314, 0.0131], ["C", 0.666, 0.6638, 0.0127], ["C", 0.8328, 0.9982, 0.0139], ["C", 0.668, 0.1645, 0.0121], ["C", 0.8341, 0.4987, 0.0123], ["C", 0.9996, 0.8311, 0.0138], ["C", 0.0014, 0.3324, 0.0134], ["Si", 0.1669, 0.6662, 0.0537], ["Si", 0.3344, 0.9999, 0.0536], ["Si", 0.1665, 0.1657, 0.0543], ["Si", 0.3335, 0.5, 0.0541], ["Si", 0.4993, 0.8327, 0.0538], ["Si", 0.5001, 0.3332, 0.0538], ["Si", 0.6665, 0.6658, 0.0536], ["Si", 0.8331, 0.9998, 0.0542], ["Si", 0.6667, 0.1661, 0.0534], ["Si", 0.8335, 0.4999, 0.0534], ["Si", 0.9996, 0.8327, 0.054], ["Si", 0.9999, 0.3332, 0.0539], ["C", 0.1667, 0.5, 0.0675], ["C", 0.3333, 0.8333, 0.0675], ["C", 0.1667, 1.0, 0.0675], ["C", 0.3333, 0.3333, 0.0675], ["C", 0.5, 0.6667, 0.0675], ["C", 0.5, 0.1667, 0.0675], ["C", 0.6667, 0.5, 0.0675], ["C", 0.8333, 0.8333, 0.0675], ["C", 0.6667, 1.0, 0.0675], ["C", 0.8333, 0.3333, 0.0675], ["C", 0.0, 0.6667, 0.0675], ["C", 0.0, 0.1667, 0.0675], ["Si", 0.1667, 0.5, 0.1081], ["Si", 0.3333, 0.8333, 0.1081], ["Si", 0.1667, 1.0, 0.1081], ["Si", 0.3333, 0.3333, 0.1081], ["Si", 0.5, 0.6667, 0.1081], ["Si", 0.5, 0.1667, 0.1081], ["Si", 0.6667, 0.5, 0.1081], ["Si", 0.8333, 0.8333, 0.1081], ["Si", 0.6667, 1.0, 0.1081], ["Si", 0.8333, 0.3333, 0.1081], ["Si", 0.0, 0.6667, 0.1081], ["Si", 0.0, 0.1667, 0.1081], ["C", 0.1667, 0.6667, 0.1217], ["C", 0.3333, 0.0, 0.1217], ["C", 0.1667, 0.1667, 0.1217], ["C", 0.3333, 0.5, 0.1217], ["C", 0.5, 0.8333, 0.1217], ["C", 0.5, 0.3333, 0.1217], ["C", 0.6667, 0.6667, 0.1217], ["C", 0.8333, 0.0, 0.1217], ["C", 0.6667, 0.1667, 0.1217], ["C", 0.8333, 0.5, 0.1217], ["C", 0.0, 0.8333, 0.1217], ["C", 0.0, 0.3333, 0.1217], ["Si", 0.1667, 0.6667, 0.1622], ["Si", 0.3333, 0.0, 0.1622], ["Si", 0.1667, 0.1667, 0.1622], ["Si", 0.3333, 0.5, 0.1622], ["Si", 0.5, 0.8333, 0.1622], ["Si", 0.5, 0.3333, 0.1622], ["Si", 0.6667, 0.6667, 0.1622], ["Si", 0.8333, 0.0, 0.1622], ["Si", 0.6667, 0.1667, 0.1622], ["Si", 0.8333, 0.5, 0.1622], ["Si", 0.0, 0.8333, 0.1622], ["Si", 0.0, 0.3333, 0.1622], ["C", 1.0, 0.5, 0.1756], ["C", 0.1667, 0.8333, 0.1756], ["C", 0.0, 0.0, 0.1756], ["C", 0.1667, 0.3333, 0.1756], ["C", 0.3333, 0.6667, 0.1756], ["C", 0.3333, 0.1667, 0.1756], ["C", 0.5, 0.5, 0.1756], ["C", 0.6667, 0.8333, 0.1756], ["C", 0.5, 1.0, 0.1756], ["C", 0.6667, 0.3333, 0.1756], ["C", 0.8333, 0.6667, 0.1756], ["C", 0.8333, 0.1667, 0.1756], ["Si", 1.0, 0.5, 0.2162], ["Si", 0.1667, 0.8333, 0.2162], ["Si", 0.0, 0.0, 0.2162], ["Si", 0.1667, 0.3333, 0.2162], ["Si", 0.3333, 0.6667, 0.2162], ["Si", 0.3333, 0.1667, 0.2162], ["Si", 0.5, 0.5, 0.2162], ["Si", 0.6667, 0.8333, 0.2162], ["Si", 0.5, 1.0, 0.2162], ["Si", 0.6667, 0.3333, 0.2162], ["Si", 0.8333, 0.6667, 0.2162], ["Si", 0.8333, 0.1667, 0.2162], ["C", 0.1667, 0.6667, 0.2298], ["C", 0.3333, 0.0, 0.2298], ["C", 0.1667, 0.1667, 0.2298], ["C", 0.3333, 0.5, 0.2298], ["C", 0.5, 0.8333, 0.2298], ["C", 0.5, 0.3333, 0.2298], ["C", 0.6667, 0.6667, 0.2298], ["C", 0.8333, 0.0, 0.2298], ["C", 0.6667, 0.1667, 0.2298], ["C", 0.8333, 0.5, 0.2298], ["C", 0.0, 0.8333, 0.2298], ["C", 0.0, 0.3333, 0.2298], ["H", 0.1667, 0.6667, 0.2527], ["H", 0.3333, 0.0, 0.2527], ["H", 0.1667, 0.1667, 0.2527], ["H", 0.3333, 0.5, 0.2527], ["H", 0.5, 0.8333, 0.2527], ["H", 0.5, 0.3333, 0.2527], ["H", 0.6667, 0.6667, 0.2527], ["H", 0.8333, 0.0, 0.2527], ["H", 0.6667, 0.1667, 0.2527], ["H", 0.8333, 0.5, 0.2527], ["H", 0.0, 0.8333, 0.2527], ["H", 0.0, 0.3333, 0.2527], ["O", 0.9509, 0.1635, 0.6785], ["O", 0.9097, 0.0031, 0.9126], ["O", 0.9939, 0.1112, 0.736], ["Sc", 0.6648, 0.1724, 0.6521], ["O", 0.4096, 0.3769, 0.9094], ["O", 0.498, 0.5006, 0.6234], ["O", 0.8272, 0.7862, 0.7634], ["O", 0.1657, 0.8345, 0.9656], ["O", 0.6535, 0.9903, 0.6701], ["O", 0.4936, 0.1817, 0.6704], ["Sc", 0.5454, 0.578, 0.8845], ["Sc", 0.1515, 0.841, 0.7124], ["O", 0.1388, 0.5081, 0.6818], ["O", 0.3363, 0.843, 0.6699], ["Sc", 0.4188, 0.9806, 0.8955], ["O", 0.363, 0.5778, 0.8944], ["Ca", 0.2376, 0.7353, 0.7678], ["Sc", 0.3288, 0.0125, 0.6506], ["O", 0.5002, 0.0049, 0.6241], ["Sc", 0.5092, 0.9098, 0.7078], ["O", 0.1533, 0.3342, 0.6242], ["O", 0.023, 0.6623, 0.7391], ["Sc", 0.4032, 0.2454, 0.8758], ["O", 0.6034, 0.9794, 0.9034], ["Sc", 0.9966, 0.8441, 0.6521], ["Sc", 0.1929, 0.1664, 0.7133], ["O", 0.014, 0.7172, 0.8521], ["O", 0.5, 0.1843, 0.9096], ["O", 0.1319, 0.0012, 0.8058], ["Sc", 0.5125, 0.8231, 0.9355], ["O", 0.012, 0.5044, 0.9638], ["O", 0.5584, 0.4192, 0.8562], ["Sc", 0.4209, 0.4071, 0.7584], ["O", 0.1099, 0.3452, 0.9145], ["O", 0.3281, 0.162, 0.9652], ["Sc", 0.8335, 0.9978, 0.6503], ["O", 0.4322, 0.702, 0.7838], ["O", 0.6061, 0.5411, 0.7838], ["O", 0.748, 0.4614, 0.7296], ["Sc", 0.8236, 0.829, 0.9414], ["O", 0.6644, 0.895, 0.7306], ["Ca", 0.69, 0.1757, 0.936], ["O", 0.6569, 0.7041, 0.8502], ["Sc", 0.3096, 0.4652, 0.9368], ["O", 0.6373, 0.4713, 0.6757], ["Sc", 0.6786, 0.5618, 0.8251], ["Sc", 0.3189, 0.5061, 0.7011], ["Sc", 0.8256, 0.1165, 0.7151], ["O", 0.1643, 0.837, 0.6245], ["O", 0.3211, 0.6711, 0.6233], ["Sc", 0.5835, 0.2849, 0.71], ["O", 0.6661, 0.8349, 0.9651], ["O", 0.8518, 0.1681, 0.9643], ["Ca", 0.6733, 0.6804, 0.698], ["O", 0.8333, 0.1739, 0.6247], ["O", 0.333, 0.6544, 0.9626], ["Sc", 0.1941, 0.4053, 0.8767], ["O", 0.5015, 0.5813, 0.7327], ["O", 0.8455, 0.547, 0.8051], ["O", 0.9949, 0.1485, 0.7923], ["O", 0.8356, 0.6779, 0.9637], ["O", 0.3363, 0.0337, 0.8621], ["Sc", 0.4839, 0.3063, 0.9433], ["Sc", 0.0035, 0.9812, 0.7672], ["Sc", 0.161, 0.6831, 0.9447], ["O", 1.0, 0.5027, 0.6253], ["Sc", 0.9374, 0.4861, 0.7115], ["O", 0.3374, 0.1708, 0.6235], ["O", 0.2921, 0.369, 0.795], ["O", 0.9259, 0.3212, 0.7329], ["O", 0.8271, 0.3506, 0.6736], ["O", 0.9886, 0.9909, 0.6237], ["Sc", 0.6069, 0.7394, 0.7617], ["O", 0.6669, 0.8432, 0.623], ["Ca", 0.7479, 0.913, 0.8788], ["O", 0.4091, 0.2542, 0.7319], ["Sc", 0.8227, 0.5934, 0.7641], ["O", 0.5157, 0.9853, 0.9627], ["O", 0.8496, 0.8548, 0.6742], ["Sc", 0.4952, 0.8084, 0.6477], ["O", 0.3176, 0.7996, 0.9162], ["Sc", 0.8051, 0.5056, 0.651], ["O", 0.1139, 0.4975, 0.7839], ["O", 0.6587, 0.3274, 0.9641], ["Sc", 0.0195, 0.3349, 0.6533], ["Sc", 0.1754, 0.8892, 0.8357], ["O", 0.4796, 0.4832, 0.9638], ["O", 0.6689, 0.3357, 0.6238], ["Sc", 0.2814, 0.5472, 0.8079], ["Sc", 0.0264, 0.5778, 0.8268], ["O", 0.1736, 0.3239, 0.9662], ["O", 0.2249, 0.2496, 0.8585], ["O", 0.6305, 0.1267, 0.7156], ["O", 0.3257, 0.8455, 0.7275], ["Sc", 0.1594, 0.1919, 0.8173], ["O", 0.8483, 0.6731, 0.6238], ["O", 0.1705, 0.9868, 0.679], ["O", 0.4751, 0.6954, 0.6829], ["O", 0.2315, 0.3659, 0.7357], ["Sc", 0.009, 0.1643, 0.9407], ["Sc", 0.1664, 0.6649, 0.6523], ["O", 0.6503, 0.7363, 0.9126], ["O", 0.3068, 0.3366, 0.6817], ["O", 0.9891, 0.9966, 0.966], ["O", 0.2127, 0.751, 0.8146], ["Sc", 0.45, 0.3496, 0.652], ["Sc", 0.0582, 0.3088, 0.7617], ["O", 0.1349, 0.4746, 0.8429], ["O", 0.996, 0.6695, 0.6757], ["O", 0.1451, 0.9842, 0.7382]]}, "definitions": "The barrier for holes is the channel's valence edge less the insulator's, and that for electrons is the insulator's conduction edge less the channel's. By our own rule, the glass's valence edge passes over one filled level for every 20 anions, which in oxides usually puts it 0.2 to 0.7 eV under the highest, and with nitrogen can put it further. Its conduction edge passes over up to as many empty levels that are spread over fewer than ten atoms.", "run_times": ["r²SCAN and HSE06 on the channel's crystal (8 atoms): 8 s on 16 vCPUs (Intel Xeon).", "melt, quench and vibrations of the glass with PET-MAD, 6 runs (108 atoms): 1,963 to 2,852 s each on 4 vCPUs (AMD EPYC).", "r²SCAN relaxation of the glass in the DFT code, 6 runs (108 atoms): 158 to 622 s each on 16 vCPUs (AMD EPYC, Intel Xeon).", "levels of the glass in the DFT code, once with HSE06 and twice with dielectric-dependent PBE0, 6 runs (108 atoms): 505 to 975 s each on 16 vCPUs (AMD EPYC, Intel Xeon).", "melt and quench of the insulator on the channel with PET-MAD, 10 runs (278 atoms): 861 to 1,828 s each on 16 vCPUs (AMD EPYC, Intel Xeon).", "r²SCAN relaxation of the stack in the DFT code, 10 runs (374 atoms): 223 to 582 s each on 16 vCPUs (Intel Xeon)."]}